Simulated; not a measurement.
{"series": "Core levels after a step on hydroxylated α-Al₂O₃(0001), with 15.3 bridging OH per nm²: SiH(NMe₂)₃ loses one NMe₂ after another, the first as it arrives from the gas", "what_changes": "the number of ligands already lost", "about": "These values are gathered from the members' own records, and the series may have further members that aren't given here. A pair of members is compared in the methods that have both. The methods disagree on it if two put it in opposite orders, each by more than any stated margin, and it's otherwise too close to tell if one is within that margin. Signs are counted likewise. A percentage is null where the mean size is within the margin. Agreement between methods doesn't show that they're right.", "quantities": [{"quantity": "Si 2p3/2 binding energy from the clean face's vacuum level, in eV", "methods_and_checks": ["Plane-wave PAW DFT in VASP 6.6.1, as the difference of total energies with and without a core hole, corrected on a surface for the hole's periodic images. Each functional takes the same structure, which r²SCAN+rVV10 in our DFT code relaxed, mostly from a learned potential's proposal. Each element's binding energies are tied to one measured line, so the functionals' agreement on their size shows little, and it's their changes between members that test them. The runs have a frozen core, and on our test molecules r²SCAN's 2p shifts of Al, Si, P and S were on average 6 to 7% larger than all-electron PySCF's, by up to 0.6 eV, and some metals' were off by as large a share or more. A small shift whose initial- and final-state parts nearly cancel can be off by a larger one. A member with unlike atoms of an element gives the sort that its note names. Unless the quantity names an element, that atom can be of another element from one member to the next, as the one that binds comes first. Outside metals each face has its own zero, its vacuum level, so a change of binding energy between faces includes that of their potentials, and spectra wouldn't show it as it stands. Members can differ in their site and coverage, and their own records have the known errors."], "members": [{"member": "0", "note": "2p3/2 of Si in C4H13N2Si, bonded to H and 2 N, and to O of the surface; its sort is unchecked against measurements", "r²SCAN": 105.72, "HSE06": 105.75, "PBEsol": 105.61}, {"member": "1", "note": "2p3/2 of Si in C2H7NSi, bonded to H and N, and to 2 O of the surface; its own record has a doubt; its sort is unchecked against measurements", "r²SCAN": 105.62, "HSE06": 105.64, "PBEsol": 105.49}], "agreement": {"margin": 0.1, "all methods": {"on_each_member's_sign": {"agree": 2, "disagree": 0}, "on_each_pair's_order": {"agree": 0, "disagree": 0, "too_close_to_tell": 1}}, "HSE06 against r²SCAN": {"on_each_member's_sign": {"agree": 2, "disagree": 0}, "on_each_pair's_order": {"agree": 0, "disagree": 0, "too_close_to_tell": 1}, "mean_difference": 0.025, "mean_absolute_difference_as_percent_of_the_mean_size": 0.0, "mean_absolute_difference_in_changes_between_members_as_percent_of_their_mean_size": null}, "PBEsol against r²SCAN": {"on_each_member's_sign": {"agree": 2, "disagree": 0}, "on_each_pair's_order": {"agree": 0, "disagree": 0, "too_close_to_tell": 1}, "mean_difference": -0.12, "mean_absolute_difference_as_percent_of_the_mean_size": 0.1, "mean_absolute_difference_in_changes_between_members_as_percent_of_their_mean_size": null}}}, {"quantity": "N 1s binding energy from the clean face's vacuum level, in eV", "methods_and_checks": ["Plane-wave PAW DFT in VASP 6.6.1, as the difference of total energies with and without a core hole, corrected on a surface for the hole's periodic images. Each functional takes the same structure, which r²SCAN+rVV10 in our DFT code relaxed, mostly from a learned potential's proposal. Each element's binding energies are tied to one measured line, so the functionals' agreement on their size shows little, and it's their changes between members that test them. The runs have a frozen core, and on our test molecules r²SCAN's 2p shifts of Al, Si, P and S were on average 6 to 7% larger than all-electron PySCF's, by up to 0.6 eV, and some metals' were off by as large a share or more. A small shift whose initial- and final-state parts nearly cancel can be off by a larger one. A member with unlike atoms of an element gives the sort that its note names. Unless the quantity names an element, that atom can be of another element from one member to the next, as the one that binds comes first. Outside metals each face has its own zero, its vacuum level, so a change of binding energy between faces includes that of their potentials, and spectra wouldn't show it as it stands. Members can differ in their site and coverage, and their own records have the known errors."], "members": [{"member": "0", "note": "1s of N in C4H13N2Si, bonded to 2 C and Si; its sort is unchecked against measurements", "r²SCAN": 402.97, "HSE06": 402.99, "PBEsol": 403.12}, {"member": "1", "note": "1s of N in C2H7NSi, bonded to 2 C and Si; its own record has a doubt; its sort is unchecked against measurements", "r²SCAN": 402.46, "HSE06": 402.49, "PBEsol": 402.62}], "agreement": {"margin": 0.1, "all methods": {"on_each_member's_sign": {"agree": 2, "disagree": 0}, "on_each_pair's_order": {"agree": 1, "disagree": 0}}, "HSE06 against r²SCAN": {"on_each_member's_sign": {"agree": 2, "disagree": 0}, "on_each_pair's_order": {"agree": 1, "disagree": 0}, "mean_difference": 0.025, "mean_absolute_difference_as_percent_of_the_mean_size": 0.0, "mean_absolute_difference_in_changes_between_members_as_percent_of_their_mean_size": 2.0}, "PBEsol against r²SCAN": {"on_each_member's_sign": {"agree": 2, "disagree": 0}, "on_each_pair's_order": {"agree": 1, "disagree": 0}, "mean_difference": 0.155, "mean_absolute_difference_as_percent_of_the_mean_size": 0.0, "mean_absolute_difference_in_changes_between_members_as_percent_of_their_mean_size": 2.0}}}, {"quantity": "C 1s binding energy from the clean face's vacuum level, in eV", "methods_and_checks": ["Plane-wave PAW DFT in VASP 6.6.1, as the difference of total energies with and without a core hole, corrected on a surface for the hole's periodic images. Each functional takes the same structure, which r²SCAN+rVV10 in our DFT code relaxed, mostly from a learned potential's proposal. Each element's binding energies are tied to one measured line, so the functionals' agreement on their size shows little, and it's their changes between members that test them. The runs have a frozen core, and on our test molecules r²SCAN's 2p shifts of Al, Si, P and S were on average 6 to 7% larger than all-electron PySCF's, by up to 0.6 eV, and some metals' were off by as large a share or more. A small shift whose initial- and final-state parts nearly cancel can be off by a larger one. A member with unlike atoms of an element gives the sort that its note names. Unless the quantity names an element, that atom can be of another element from one member to the next, as the one that binds comes first. Outside metals each face has its own zero, its vacuum level, so a change of binding energy between faces includes that of their potentials, and spectra wouldn't show it as it stands. Members can differ in their site and coverage, and their own records have the known errors."], "members": [{"member": "0", "note": "1s of C in C4H13N2Si, bonded to 3 H and N; its sort is unchecked against measurements", "r²SCAN": 290.25, "HSE06": 290.25, "PBEsol": 290.19}, {"member": "1", "note": "1s of C in C2H7NSi, bonded to 3 H and N; its own record has a doubt; its sort is unchecked against measurements", "r²SCAN": 289.76, "HSE06": 289.77, "PBEsol": 289.73}], "agreement": {"margin": 0.1, "all methods": {"on_each_member's_sign": {"agree": 2, "disagree": 0}, "on_each_pair's_order": {"agree": 1, "disagree": 0}}, "HSE06 against r²SCAN": {"on_each_member's_sign": {"agree": 2, "disagree": 0}, "on_each_pair's_order": {"agree": 1, "disagree": 0}, "mean_difference": 0.005, "mean_absolute_difference_as_percent_of_the_mean_size": 0.0, "mean_absolute_difference_in_changes_between_members_as_percent_of_their_mean_size": 2.0}, "PBEsol against r²SCAN": {"on_each_member's_sign": {"agree": 2, "disagree": 0}, "on_each_pair's_order": {"agree": 1, "disagree": 0}, "mean_difference": -0.045, "mean_absolute_difference_as_percent_of_the_mean_size": 0.0, "mean_absolute_difference_in_changes_between_members_as_percent_of_their_mean_size": 6.1}}}, {"quantity": "shift from the substrate's own line, of a surface atom that the species has changed, in eV", "methods_and_checks": ["Plane-wave PAW DFT in VASP 6.6.1, as the difference of total energies with and without a core hole, corrected on a surface for the hole's periodic images. Each functional takes the same structure, which r²SCAN+rVV10 in our DFT code relaxed, mostly from a learned potential's proposal. Each element's binding energies are tied to one measured line, so the functionals' agreement on their size shows little, and it's their changes between members that test them. The runs have a frozen core, and on our test molecules r²SCAN's 2p shifts of Al, Si, P and S were on average 6 to 7% larger than all-electron PySCF's, by up to 0.6 eV, and some metals' were off by as large a share or more. A small shift whose initial- and final-state parts nearly cancel can be off by a larger one. A member with unlike atoms of an element gives the sort that its note names. Unless the quantity names an element, that atom can be of another element from one member to the next, as the one that binds comes first. Outside metals each face has its own zero, its vacuum level, so a change of binding energy between faces includes that of their potentials, and spectra wouldn't show it as it stands. Members can differ in their site and coverage, and their own records have the known errors."], "members": [{"member": "0", "note": "1s of surface O bonded to 2 Al, and to Si of the species; its sort is unchecked against measurements", "r²SCAN": 0.92, "HSE06": 0.91, "PBEsol": 0.88}, {"member": "1", "note": "1s of surface O bonded to 2 Al, and to Si of the species; its own record has a doubt; its sort is unchecked against measurements", "r²SCAN": 0.81, "HSE06": 0.8, "PBEsol": 0.76}], "agreement": {"margin": 0.1, "all methods": {"on_each_member's_sign": {"agree": 2, "disagree": 0}, "on_each_pair's_order": {"agree": 1, "disagree": 0}}, "HSE06 against r²SCAN": {"on_each_member's_sign": {"agree": 2, "disagree": 0}, "on_each_pair's_order": {"agree": 1, "disagree": 0}, "mean_difference": -0.01, "mean_absolute_difference_as_percent_of_the_mean_size": 1.2, "mean_absolute_difference_in_changes_between_members_as_percent_of_their_mean_size": 0.0}, "PBEsol against r²SCAN": {"on_each_member's_sign": {"agree": 2, "disagree": 0}, "on_each_pair's_order": {"agree": 1, "disagree": 0}, "mean_difference": -0.045, "mean_absolute_difference_as_percent_of_the_mean_size": 5.2, "mean_absolute_difference_in_changes_between_members_as_percent_of_their_mean_size": 9.1}}}]}